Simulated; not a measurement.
{"step": "CH3CH2C* → CH3CHC* + H*", "face": "Ti₅Si₃(0001)", "about": "Part of a network of reactions for the thermal atomic layer deposition of Ti5Si3 on itself. The slab was cut from the crystal at rev-vdW-DF2's lattice (a = 7.444, c = 5.105 Å), and is 7.7 Å thick, with its lowest 53% of atoms held and Si and Ti outermost. In rev-vdW-DF2 it had the lowest surface energy of 13 endings of 3 low-index faces that aren't polar, each in its smallest cell, at chemical potentials midway between those of the film's equilibria with its two neighbouring solids. It's a magnet in rev-vdW-DF2, with up to 0.3 μB on an atom, and the learned potentials that proposed its structures take no spin. In rev-vdW-DF2's tests of this slab with Cl, CO and an adatom, a finer k-mesh than the energies' moved an energy of adsorption by up to 0.005 eV (0.2%), and more held layers by 0.08 eV (3.8%), where the percentages are of those energies' mean size. The moments lie in the slab's held underside, and the calculated crystal has none. They vary by a few μB a cell with the method and the k-mesh, at little cost in energy. r²SCAN+rVV10 would make the clean slab a stronger magnet, and 10 meV an atom lower than without spin, but that state isn't used.", "method": "Plane-wave PAW DFT in our DFT code. rev-vdW-DF2 made the structures and vibrations, from starts that learned potentials proposed, and r²SCAN+rVV10, optB88-vdW and RPBE are single points on those structures. optB88-vdW is close kin to rev-vdW-DF2, so their agreement shows little, and RPBE has no dispersion, so it binds large fragments too weakly. A star marks what is adsorbed. Each fragment is alone in its cell on a clean face, where a film that grows is crowded and rough. Energies are electronic, with no zero-point energy unless they say so. The slab is Ti54Si36, with its lowest 48 atoms held, in a cell of 1.44 nm² by 25 Å, with a dipole correction. Its k-mesh is 2×2 shifted for structures and 3×3 shifted for energies, which are extrapolated from a Gaussian smearing of 0.2 eV. Each energy had a search for lower electronic states. rev-vdW-DF2's also tested for a magnet, and the other methods have spin only where it found one. Wavenumbers are with the slab held still, so by the reduced mass the stretch of a bond to one of its atoms is too low, by up to about half where that atom is much the lighter. Reactants and products are each at their lowest found, and apart, from runs that aren't among those timed here. Atoms count as bonded within 1.22 times the sum of their covalent radii plus 0.1 Å, and hollows of different stacking aren't told apart.", "search": "The learned potential PET-MAD began 18 scans and 40 guesses with the bonds half made, and refined the lowest, which it also tried at 24 other places. Another learned potential climbed from 32 copies of the lowest tops. DFT tried 3 of the lowest paths, and a lower one may exist. Moves between sites and conformers are taken to be faster than the step. One calculator jumped between all these structures, which is the likely cause of any warning on its trajectory's energy.", "known_errors": ["Against 15 barriers of small molecules on Ru, Rh, Ir and NiAl, derived from measurements (three are those of functionals that match molecular beams, one of them RPBE), the mean absolute error was 0.41 eV (46% of the mean size) in rev-vdW-DF2, 0.50 (55%) in r²SCAN+rVV10, 0.35 (39%) in optB88-vdW and 0.16 (18%) in RPBE. On average rev-vdW-DF2 put the 7 from the gas 0.56 eV (77%) too low, the 5 splittings on the surface 0.29 eV (31%) too low and the 3 recombinations 0.28 eV (22%) too high. In rev-vdW-DF2, 29 differences between them of over 0.2 eV (0.87 on average) were 58% off, and 86% had the right sign. So rev-vdW-DF2 missed our pass mark (0.2 eV and 25%, with differences under 50% off and 85% right in sign). RPBE met it. Trends between faces are barely tested. No measured case had a halogen, a precursor or a large ligand, or was on Mo or a silicide.", "A random 162 steps were searched again on PET-MAD alone, about three times as hard and from another seed. In rev-vdW-DF2 its top was over 0.1 eV lower (about 14% of a typical barrier) in 24, and that much higher in 11. Only 10 of the lower ones were converged saddles that lead to the products, and those were at most 0.5 eV lower.", "As a test of the program alone, VASP made r²SCAN+rVV10 single points on the same structures for 1099 steps of smaller fragments without spin. Its barriers differed from our DFT code's by a mean 0.004 eV (0.6% of their mean size), and by at most 0.03."], "outcome": "The top is a saddle that was converged on DFT's forces, with a negative curvature along its mode. DFT relaxations from its two sides gave the structures before and after it. Those could stop at 0.05 eV/Å, so either may be a shelf and no true minimum.", "top_above_the_reactants_eV": {"rev-vdW-DF2": 0.8, "r²SCAN+rVV10": 0.87, "optB88-vdW": 0.82, "RPBE": 0.88, "range": "0.08 eV, 9% of their mean size (0.07 eV without RPBE)"}, "reaction_energy_eV": {"rev-vdW-DF2": -0.86, "r²SCAN+rVV10": -0.88, "optB88-vdW": -0.8, "RPBE": -0.56, "range": "0.32 eV, 41% of their mean size (0.08 eV without RPBE)", "signs": "agree"}, "rates": {"about": "By transition-state theory, at kT/h over the highest in free energy of the top and the two sides, with no tunnelling, diffusion or count of equivalent paths. Where two fragments meet, a constant is per site, and is to be multiplied by both coverages. The adsorbate's atoms vibrate harmonically on a rigid slab, with imaginary modes and those under 50 cm⁻¹ raised to that, which understates the entropy of what is loosely bound.", "°C": [200, 300, 400], "forward": {"rev-vdW-DF2_zero_point_change_to_the_top_eV": -0.16, "rev-vdW-DF2_prefactor_over_the_top_at_300_°C_per_s": "8.4e+12", "log10_rate_constant_per_s": {"rev-vdW-DF2": [6.1, 7.3, 8.2], "r²SCAN+rVV10": [5.4, 6.7, 7.7], "optB88-vdW": [5.8, 7.1, 8.1], "RPBE": [5.2, 6.6, 7.6], "range": [0.9, 0.7, 0.6], "range_without_RPBE": [0.7, 0.6, 0.5]}}, "backward": {"rev-vdW-DF2_zero_point_change_to_the_top_eV": -0.04, "rev-vdW-DF2_prefactor_over_the_top_at_300_°C_per_s": "2.3e+13", "log10_rate_constant_per_s": {"rev-vdW-DF2": [-3.9, -0.8, 1.3], "r²SCAN+rVV10": [-5.0, -1.7, 0.6], "optB88-vdW": [-3.5, -0.5, 1.6], "RPBE": [-1.6, 1.0, 2.9], "range": [3.4, 2.7, 2.3], "range_without_RPBE": [1.5, 1.2, 1.0]}}}, "in_rev-vdW-DF2": {"apart": {"CH3CH2C*": "C to 1 Si and 3 Ti; C to 1 Ti; H to 1 Ti", "CH3CHC*": "C to 1 Si and 3 Ti; C to 2 Ti; C to 1 Ti", "H*": "H to 3 Ti"}, "along_the_path": {"before": {"eV_against_the_top_on_the_structures_mesh": -0.81, "parting_C2–H3_Å": 1.16, "bonded": "C to 1 Si and 3 Ti; C to 1 Ti; H to 1 Ti"}, "top": {"eV_against_the_top_on_the_structures_mesh": 0.0, "parting_C2–H3_Å": 1.83, "bonded": "C to 3 Ti; C to 1 Ti; H to 1 Si and 1 Ti"}, "after": {"eV_against_the_top_on_the_structures_mesh": -0.02, "parting_C2–H3_Å": 2.2, "bonded": "C to 3 Ti; C to 1 Ti; H to 1 Si and 1 Ti"}}, "at_the_top": {"bonds_to_the_slab_Å": {"C1–Ti(s)": [1.96, 2.12, 2.41], "C2–Ti(s)": [2.42], "H3–Si(s)": [1.79], "H3–Ti(s)": [1.83]}, "own_bonds_Å": {"C1–C2": 1.4, "C2–H4": 1.1, "C2–C5": 1.52, "C5–H6": 1.1, "C5–H7": 1.1, "C5–H8": 1.11}, "bader_charge_e": -1.44, "bader_charges_e": {"C1": -1.01, "C2": -0.12, "H3": -0.37, "H4": 0.03, "C5": 0.03, "H6": 0.02, "H7": 0.02, "H8": -0.04}, "work_function_eV": {"clean": 4.54, "with_it": 4.3}, "d_band_centre_of_the_bonded_atoms_when_clean_eV": 0.95, "moment_of_the_cell_μB": {"clean": 2.07, "with_it": 3.03}, "largest_move_of_a_slab_atom_Å": 0.19, "wavenumbers_cm-1": "453i 88 141 177 224 291 420 459 533 683 772 921 1004 1035 1204 1341 1360 1404 1429 1441 2849 2945 2959 3002", "structure_Å": "C1 0.00 0.00 1.01; C2 -0.88 -0.11 2.10; H3 -2.40 -0.63 1.20; H4 -1.08 0.77 2.72; C5 -0.98 -1.42 2.85; H6 -0.13 -1.51 3.55; H7 -1.92 -1.50 3.43; H8 -0.95 -2.31 2.18; Ti(s) -0.08 -2.07 -0.22; Ti(s) -1.74 0.48 -0.09; Ti(s) 1.47 0.51 -0.17; Si(s) -2.72 -1.82 -0.10"}}, "doubts": ["Some of these results are doubtful; see the notes after them."], "notes_on_the_results": {"doubts": ["CH3CH2C* has no spin in r²SCAN+rVV10, which would make the slab a stronger magnet. Its energy includes rev-vdW-DF2's change with spin less the clean slab's, of -0.02 eV.", "CH3CH2C* had the program's warning on its electronic state: unconfirmed state.", "CH3CHC* has no spin in r²SCAN+rVV10, which would make the slab a stronger magnet. Its energy includes rev-vdW-DF2's change with spin less the clean slab's, of -0.01 eV.", "CH3CHC* had the program's warning on its electronic state: unconfirmed state.", "H* has no spin in r²SCAN+rVV10, which would make the slab a stronger magnet. Its energy includes rev-vdW-DF2's change with spin less the clean slab's, of -0.03 eV.", "H* had the program's warning on its electronic state: changed order, unconfirmed state.", "The top has no spin in r²SCAN+rVV10, which would make the slab a stronger magnet. Its energy includes rev-vdW-DF2's change with spin less the clean slab's, of -0.02 eV.", "The top had the program's warning on its electronic state: unconfirmed state."]}, "run_times": ["a search for a fragment's poses with the learned potential PET-MAD (98 atoms): 667 s on 16 vCPUs (Intel Xeon).", "a search for a step's saddles with the learned potential PET-MAD (98 atoms): 1,355 s on 16 vCPUs (AMD EPYC).", "rev-vdW-DF2 search for a saddle and its ends in our DFT code, with the learned potential PET-MAD choosing the steps, 2 runs (98 atoms): 1,256 to 6,245 s each on 16 vCPUs (AMD EPYC, Intel Xeon).", "rev-vdW-DF2 relaxation of a slab in our DFT code (90 atoms): 360 s on 16 vCPUs (AMD EPYC).", "rev-vdW-DF2 single point on a slab in our DFT code, with a search for lower electronic states, 5 runs (90 to 98 atoms): 38 to 9,352 s each on 16 vCPUs (AMD EPYC, Intel Xeon).", "r²SCAN+rVV10 single point on a slab in our DFT code, with a search for lower electronic states, 2 runs (90 to 98 atoms): 334 to 537 s each on 16 vCPUs (Intel Xeon).", "optB88-vdW single point on a slab in our DFT code, with a search for lower electronic states, 2 runs (90 to 98 atoms): 889 to 1,554 s each on 16 vCPUs (AMD EPYC).", "RPBE single point on a slab in our DFT code, with a search for lower electronic states, 2 runs (90 to 98 atoms): 1,175 to 2,486 s each on 16 vCPUs (AMD EPYC, Intel Xeon).", "searches for saddles and their ends with a learned potential, and not DFT (98 atoms): 31 s on one shared H100.", "rev-vdW-DF2 force constants of an adsorbate by finite differences in our DFT code, 2 runs (98 atoms): 1,004 to 2,726 s each on 16 vCPUs (AMD EPYC, Intel Xeon)."]}